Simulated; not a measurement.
{"formula": "LaGaO3", "space_group": "R-3c", "property": "point defect", "of": {"defect": "N on O's site"}, "method": {"name": "HSE06 supercell at one k-point, with the atoms held where r²SCAN left them after a search in PBEsol, and corrected for its size", "program": "VASP 6.6.1, with our DFT code for the band gap and the permittivities, and pydefect 0.10.1 for the correction", "known_error": "Only two deep acceptors' levels were checked, which were 0.06 and 0.13 eV deeper than measured."}, "notes": ["Charges from +3 to −1 were calculated, in a supercell of 60 atoms whose images lie 9.5 Å apart. There, at one mean-value k-point, away from Γ, VASP relaxed 15 defect structures with PBEsol, and then, with r²SCAN, the best at each charge that the defect held. A relaxation stops, often at its first step in the second functional, once it is predicted to gain under 4 meV more in the first or 8 meV in the second, and that gain is counted. One that runs out of steps may have up to 50 meV left. The size correction (after Kumagai and Oba) uses a static permittivity of 25 to 42 by axis.", "The remaining notes are on the crystal's structure and ground state.", "The gap in r²SCAN is typically 20 to 30% too narrow, by our tests."], "caution": "Some of these results are doubtful; see the notes after them.", "structure": {"cell": {"a": 5.531, "c": 13.351}, "sites": [["La", "6a", 0, 0, 0.25], ["Ga", "6b", 0, 0, 0], ["O", "18e", 0.4389, 0, 0.25]], "relaxed_in": "r²SCAN", "starting_structure": "a calculated one from the Materials Project"}, "values": {"host_band_gap_eV": 5.47, "stable_charges": null, "transition_levels": [{"charges": "+3/0", "above_valence_band_eV": null, "below_conduction_band_eV": null}, {"charges": "0/-1", "above_valence_band_eV": 1.86, "below_conduction_band_eV": 3.62}]}, "ground_state": {"method": "r²SCAN", "program": "our DFT code", "energy_above_hull_meV_per_atom": 0, "magnetic_order": "none"}, "notes_on_the_results": {"notes": ["VASP then ran HSE06 on five of the defect's structures and on the perfect cell, with the atoms held. Those are the states that were stable in r²SCAN or might become so, and the hybrid hasn't tested any other charge. The valence-band top is the perfect cell's highest level, moved by r²SCAN's step from its k-point to the true top, and the gap of 5.5 eV is HSE06's by our DFT code.", "The study in r²SCAN has these doubts. The closed shell at a charge of +1 came out unstable beside a stable open one, from whose structure it wasn't started. So a lower form or spin of it may have been missed, and its energy and levels aren't settled. The hybrid ran only on its structures, so a level beside a charge of +1 isn't settled here either.", "As the Fermi level rises through the gap, the defect's charge seems to go from +3 to 0, then −1. (+3/0) isn't settled, and came out 1.55 eV above the valence-band top and 3.93 eV below the conduction-band bottom. It takes more than one electron at once (negative U), and there the charge +2 lies 0.10 eV higher and +1 lies 0.13 eV higher. (0/−1) lies 1.86 eV above the valence-band top and 3.62 eV below the conduction-band bottom.", "Counting from the valence-band top, the study from r²SCAN's energies, in the same gap, has (+3/0) at 1.39 eV; (0/−1) at 1.95 eV. Not all of that study's levels are settled.", "At a charge of −1, it has 2 Ga at 1.93 Å and 3 La at 2.40 to 2.71 Å, where O had 2 Ga at 1.98 Å and 3 La at 2.43 to 2.76 Å. At a charge of 0, with one unpaired electron and 72% of the atoms' spin on one N, it has 2 Ga at 1.98 Å and 3 La at 2.50 to 2.77 Å, where O had 2 Ga at 1.98 Å and 3 La at 2.43 to 2.76 Å. At a charge of +3, it has 2 O at 1.44 to 1.53 Å, 1 Ga at 1.90 Å and 1 La at 2.49 Å, where O had 2 Ga at 1.98 Å and 3 La at 2.43 to 2.76 Å (of which 2 La are now 2.70 to 3.96 Å away and 1 Ga is now 3.29 Å away), and lies 1.4 Å off the site.", "At a charge of +2, HSE06 leaves a force of 1.0 eV/Å, net of any in the perfect cell, on an atom of a localised state that misses being stable by 0.10 eV, so that state might gain up to some tenths of an eV by relaxing.", "Much of the conduction-band bottom lies on La, whose 4f levels r²SCAN misplaces, so the defect's levels are less sure than usual.", "No charge more positive than +3 was calculated, though it may reach one, so a level may be missing. Only the nearest neighbours are listed, so longer bonds may be left out.", "HSE06 often makes so wide a gap too narrow, by a few tenths of an eV or, in the widest, by over 2 eV, so levels may lie further from one edge or both than is given, and one just inside the true gap may be missed.", "Another form of this crystal is 1 meV per atom lower, so this one may be unstable to a distortion that this supercell can't hold."]}, "run_times": {"this_property": ["Our DFT code, r²SCAN single point (10 atoms, 80 k-points): 5 s on 4 vCPUs (AMD EPYC).", "Our DFT code, HSE06 single point with band energies (10 atoms, 50 k-points, bands at 1 k-point): 29 s on 16 vCPUs (AMD EPYC).", "Our DFT code, r²SCAN single point with band energies (10 atoms, 243 k-points, bands at 4 k-points): 6 s on 4 vCPUs (AMD EPYC).", "Our DFT code, r²SCAN DFPT Γ-point phonons, permittivity and Born charges with their ground state (10 atoms, 80 k-points, further k-points of its own for the field's response): 20 s on 16 vCPUs (AMD EPYC).", "pydefect, finite-size charge corrections, 20 runs: 2 to 3 s each on 4 vCPUs, summing to 47 s.", "Its runs, timed or not, include those on the perfect crystal, and the semilocal search for the defect's structures."]}}